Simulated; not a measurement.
{"formula": "Ti2AlN", "space_group": "P6_3/mmc", "property": "sound speeds, the Debye temperature, and rough estimates of the thermal conductivity", "method": {"name": "Christoffel's equation for sound, starting from the crystal as relaxed in MS2", "program": "VASP 6.6.1", "run_in": "MS2", "by_quantity": ["Debye temperature, longitudinal speed of sound, transverse speed of sound: MS2, from the elastic constants"], "in_general": "The elastic constants, from strained cells in the ground state's own method, give the speeds and the Debye temperature. Cahill's model gives the conductivity of a glass, and Slack's formula a rough one for the crystal, with no scattering calculated and the anharmonicity guessed from Poisson's ratio. In our test on 51 measured crystals, with r²SCAN's elastic constants, Slack's was typically off by a factor of 2.6, either way. The ground state's own program gives the stresses. Our own scripts fit the elastic constants to them, and apply the published formulas."}, "values": {"longitudinal_sound_speed_of_a_polycrystal_in_km/s": 8.85, "shear_sound_speed_of_a_polycrystal_in_km/s": 5.46, "Debye_mean_of_the_sound_speeds_in_km/s": 6.02, "highest_sound_speed_in_any_direction_in_km/s": 8.97, "lowest_sound_speed_in_any_direction_in_km/s": 5.11, "acoustic_impedance_of_a_polycrystal_in_MRayl": 38.6, "Debye_temperature_from_the_elastic_constants_in_K": 762, "least_lattice_thermal_conductivity_at_300_K_by_Cahill's_model_in_W/(m_K)": 1.43, "lattice_thermal_conductivity_at_300_K_by_Slack's_formula_in_W/(m_K)": null}, "structure": {"cell": {"a": 2.976, "c": 13.573}, "sites": [["Ti", "4f", "1/3", "2/3", 0.5857], ["Al", "2c", "1/3", "2/3", 0.25], ["N", "2a", 0, 0, 0]], "relaxed_in": "MS2", "starting_structure": "a calculated one from the Materials Project"}, "notes_on_the_results": {"notes": ["Sound, from the elastic constants by VASP's MS2: in a polycrystal 8.85 km/s lengthwise and 5.46 in shear, from a bulk modulus of 168 GPa, a shear modulus of 130 GPa and a density of 4.36 g/cm³. Its acoustic impedance is 38.6 MRayl.", "The three waves' speeds in km/s are 8.81, 5.66 and 5.53 along a; 8.42, 5.66 and 5.66 along c. Over all directions they range from 5.11 to 8.97.", "Debye temperature: 762 K, from a mean speed of 6.02 km/s, which is over the single crystal's directions and weights the slowest waves most.", "Cahill's model gives 1.43 W/(m K) at 300 K for the conductivity that its lattice would have as a glass, which is roughly the least that it could have.", "In MS2 it is a metal, whose electrons carry and scatter heat, so Slack's estimate is left out."]}, "run_times": {"this_calculation": ["The learned potential PET-OMat, finite-difference Hessian to precondition DFT's relaxation, 4 runs (8 atoms): 13 to 14 s each on 4 vCPUs (AMD EPYC), summing to 53 s.", "VASP, MS2 relaxation in a fixed cell for the elastic constants, 2 runs (8 atoms, 2,645 k-points, 3 steps): 5.5 min each on 16 vCPUs (Intel Xeon).", "VASP, MS2 relaxation in a fixed cell for the elastic constants, 2 runs (8 atoms, 2,645 k-points, 4 steps): 20 to 22 min each on 32 vCPUs.", "Together these used 25 vCPU-hours."]}}